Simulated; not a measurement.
{"material": "amorphous In₅₀Ga₃₅Zn₉Al₆ oxide", "nominal_atomic_percent": {"Al": 2.44, "Ga": 14.26, "In": 20.37, "O": 59.27, "Zn": 3.67}, "how_its_cells_were_made": "The learned potential PET-MAD-S 1.6 cooled 6 melts of about 99 atoms (starting temperature 3100 to 3500 K) at 69 to 220 K/ps, with its pressure corrected to DFT's, to 45% of their starting temperature, and then to 300 K in a few ps. VASP, in r²SCAN+rVV10 without spin, then relaxed each glass's atoms and volume at 0 K. Springs kept the hot anions from pairing. So fast a quench leaves more disorder than a real glass has, and the composition may really crystallise or unmix.", "cell": "Number 2 of 6. One cell's values scatter about the glass's.", "atoms_in_the_cell": {"Al": 3, "Ga": 14, "In": 21, "O": 60, "Zn": 3}, "structure": {"method": "A learned potential's quench, last relaxed in r²SCAN+rVV10 by our DFT code.", "cubic_cell_side_angstrom": 11.01, "positions_angstrom": {"Al": [[3.02, 1.29, 10.44], [4.52, 2.59, 8.19], [5.89, 8.17, 5.78]], "Ga": [[7.11, 1.74, 7.37], [5.51, 3.89, 1.25], [10.36, 7.84, 1.68], [9.47, 3.19, 3.75], [5.65, 10.96, 5.22], [2.5, 3.65, 1.29], [7.04, 6.69, 1.26], [1.85, 7.97, 9.06], [1.23, 10.06, 0.44], [8.57, 7.34, 4.04], [2.84, 7.93, 5.99], [3.03, 1.2, 5.93], [9.89, 7.11, 9.48], [0.64, 5.72, 7.12]], "In": [[10.79, 4.83, 1.0], [0.09, 8.38, 4.96], [0.95, 1.27, 3.63], [4.47, 10.11, 8.23], [9.08, 10.89, 5.19], [3.12, 4.67, 9.57], [6.61, 9.52, 2.87], [7.79, 4.34, 9.76], [0.8, 10.81, 7.77], [6.62, 3.06, 4.31], [1.43, 5.53, 3.81], [3.25, 9.33, 3.09], [7.06, 7.55, 8.95], [10.89, 2.16, 10.21], [3.06, 6.85, 1.01], [5.42, 9.92, 0.21], [4.15, 4.88, 6.43], [5.04, 6.06, 3.84], [3.83, 1.34, 2.59], [7.92, 1.72, 0.95], [8.01, 5.38, 6.47]], "O": [[9.47, 3.67, 10.91], [5.67, 1.29, 8.41], [8.72, 0.99, 6.92], [3.7, 2.23, 0.72], [4.01, 0.63, 4.56], [1.33, 6.73, 5.71], [5.06, 9.25, 4.43], [6.88, 7.18, 6.95], [2.86, 0.15, 7.41], [3.98, 4.79, 0.58], [6.13, 1.72, 5.81], [6.03, 8.2, 1.38], [1.28, 1.61, 5.65], [1.73, 5.37, 1.75], [6.22, 5.36, 2.22], [4.44, 7.05, 5.84], [1.98, 10.96, 2.5], [3.08, 2.51, 9.19], [6.61, 3.1, 0.02], [8.66, 7.1, 2.16], [4.79, 10.54, 2.09], [6.77, 7.52, 4.26], [2.11, 9.15, 4.87], [3.64, 2.77, 6.64], [10.57, 6.72, 0.17], [8.77, 8.54, 9.71], [0.36, 7.32, 3.12], [10.55, 9.54, 1.05], [9.3, 9.08, 4.05], [6.05, 4.83, 5.35], [3.61, 7.24, 2.93], [9.45, 6.53, 5.39], [9.31, 0.92, 10.66], [4.93, 4.33, 8.39], [2.99, 8.47, 7.72], [0.34, 7.06, 8.35], [3.29, 4.93, 4.51], [2.27, 4.94, 7.65], [8.77, 5.91, 8.57], [2.16, 2.77, 2.87], [9.97, 1.38, 3.93], [1.26, 3.72, 10.83], [3.91, 10.86, 10.13], [0.23, 1.8, 8.2], [10.71, 4.33, 3.07], [5.88, 9.78, 6.69], [10.89, 4.16, 6.7], [7.33, 10.66, 0.98], [6.97, 6.12, 10.54], [1.38, 0.82, 10.89], [1.0, 9.53, 9.53], [2.52, 8.86, 0.98], [8.03, 2.88, 2.65], [7.23, 10.97, 4.19], [2.72, 6.68, 10.01], [5.6, 8.87, 9.47], [8.53, 3.6, 5.27], [10.66, 9.93, 6.32], [7.85, 3.43, 7.87], [5.25, 2.88, 2.78]], "Zn": [[1.49, 3.02, 7.17], [9.66, 2.72, 6.99], [8.98, 10.05, 10.91]]}}, "density": {"method": "The volume that VASP's r²SCAN+rVV10 gave after the learned potential's quench.", "known_error": "It was 4% from the measured density (root mean square) in 45 oxide glasses and dense films.", "g_per_cm3": 5.75}, "thermal_conductivity": {"method": "Calculated by the harmonic theory of Allen and Feldman, in r²SCAN+rVV10 without spin, by our plane-wave PAW DFT code. That relaxed the cell's atoms again at its volume, to 0.003 eV/Å, and found its force constants by perturbation theory, at 500 eV and Γ. They were interpolated to 4×4×4 wavevectors, with the long-ranged forces of the Born charges. A mode's diffusivity sums its couplings to the others by the heat flux, and we gave that sum's delta function a Gaussian's standard deviation of 1 meV, which is four spacings of the lower half of the modes. The modes have Bose–Einstein statistics, and the structure is frozen at every temperature. Anharmonicity, the long free paths of sound waves, any electrons' heat and a film's interfaces are left out.", "known_error": "It usually reads low, and it failed its check on films. For about 55 bulk oxide glasses at room temperature, it gave a median 0.8 of the measured value, and 0.65 to 1.1 for eight in ten. About a quarter of those were measured as diffusivities, which we multiplied by our own heat capacities. For 19 oxide and nitride films the median was 0.8 too, but that range was 0.5 to 1.6, and it predicted the changes between one laboratory's films no better than assuming none. In–Zn and In–Ga–Zn oxides read 0.45 to 0.75, and no oxide of Hf or Zr could be checked. Other temperatures are nearly unchecked, and the cold values can be much lower still, as Si₃N₄'s was at 100 K.", "cautions": ["Some of these results are doubtful; see the notes after them."], "at_300_k_w_per_m_k": 0.708, "along_x_y_and_z_at_300_k_w_per_m_k": [0.655, 0.747, 0.722], "by_temperature_w_per_m_k": {"100 K": 0.403, "150 K": 0.526, "200 K": 0.61, "250 K": 0.667, "300 K": 0.708, "400 K": 0.758, "500 K": 0.785, "600 K": 0.802}, "notes_on_the_results": {"cautions": ["In this cell, the Bragg reflections are near or over our limit for a glass, so there may be some crystalline order."]}}, "dielectric_response": {"method": "Perturbation theory in r²SCAN+rVV10 by our DFT code, on a shifted 2×2×2 mesh, with the ions' part from the harmonic modes at Γ. One soft mode can dominate that part in a cell.", "known_error": "These weren't themselves checked against measurements. In 356 oxide cells both constants were a median 2% above those of a method in VASP, whose static constant erred by about 25% against measured oxides. That one was 1.6 to 1.8 times too high for five of nine films with much La or Zr, and only 0.4 to 0.6 of the four highest measured constants, those of Nb₂O₅, SrTa₂O₆, LaLuO₃ and a bismuth borate.", "electronic_dielectric_constant": 3.89, "static_dielectric_constant": 14.5, "mean_born_charges_e": {"Al": 2.72, "Ga": 2.83, "In": 3.2, "O": -2.02, "Zn": 2.17}}, "notes_on_the_results": {"remarks": ["1 of the 6 melts showed Bragg peaks at first, and ended amorphous only when cooled again, faster."]}, "run_times": ["r²SCAN+rVV10 relaxation, perturbation theory with a field and Allen–Feldman sums in our DFT code (101 atoms): 601 s on 16 vCPUs (AMD EPYC)."]}